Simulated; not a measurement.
{"formula": "BaMn2P2", "space_group": "I4/mmm", "property": "sound speeds, the Debye temperature, and rough estimates of the thermal conductivity", "method": {"name": "Christoffel's equation for sound, starting from the crystal as relaxed in r²SCAN", "program": "dft", "run_in": "r²SCAN", "by_quantity": ["Debye temperature, longitudinal speed of sound, transverse speed of sound: r²SCAN, from the elastic constants"], "in_general": "The elastic constants, from strained cells in the ground state's own method, give the speeds and the Debye temperature. Cahill's model gives the conductivity of a glass, and Slack's formula a rough one for the crystal, with no scattering calculated and the anharmonicity guessed from Poisson's ratio. In our test on 51 measured crystals, with r²SCAN's elastic constants, Slack's was typically off by a factor of 2.6, either way. The ground state's own program gives the stresses. Our own scripts fit the elastic constants to them, and apply the published formulas."}, "structure": {"cell": {"a": 4.036, "c": 13.07}, "sites": [["Ba", "2a", 0, 0, 0], ["Mn", "4d", 0, 0.5, 0.25], ["P", "4e", 0, 0, 0.3544]], "relaxed_in": "r²SCAN", "starting_structure": "a measured one from the Crystallography Open Database"}, "values": {"longitudinal_sound_speed_of_a_polycrystal_in_km/s": 4.62, "shear_sound_speed_of_a_polycrystal_in_km/s": 2.74, "Debye_mean_of_the_sound_speeds_in_km/s": 3.01, "highest_sound_speed_in_any_direction_in_km/s": 5.11, "lowest_sound_speed_in_any_direction_in_km/s": 2.42, "acoustic_impedance_of_a_polycrystal_in_MRayl": 22.3, "Debye_temperature_from_the_elastic_constants_in_K": 323, "least_lattice_thermal_conductivity_at_300_K_by_Cahill's_model_in_W/(m_K)": 0.68, "lattice_thermal_conductivity_at_300_K_by_Slack's_formula_in_W/(m_K)": 10.8}, "notes_on_the_results": {"notes": ["Sound, from the elastic constants by the DFT code's r²SCAN: in a polycrystal 4.62 km/s lengthwise and 2.74 in shear, from a bulk modulus of 54.8 GPa, a shear modulus of 36.2 GPa and a density of 4.82 g/cm³. Its acoustic impedance is 22.3 MRayl.", "The three waves' speeds in km/s are 5.11, 2.92 and 2.42 along a; 4.35, 2.42 and 2.42 along c. Over all directions they range from 2.42 to 5.11.", "Debye temperature: 323 K, from a mean speed of 3.01 km/s, which is over the single crystal's directions and weights the slowest waves most.", "Cahill's model gives 0.68 W/(m K) at 300 K for the conductivity that its lattice would have as a glass, which is roughly the least that it could have.", "Slack's formula gives 11 W/(m K) at 300 K, for 5 atoms in the primitive cell and a Grüneisen parameter of 1.41, which is only guessed from Poisson's ratio, 0.23. No scattering of phonons was calculated."]}, "run_times": {"this_calculation": ["r²SCAN relaxation in a fixed cell for the elastic constants, 5 runs (5 atoms, 17×17×17 k-mesh, spin-polarised): from 41 s (2 steps) to 5.2 min (5 steps) on 16 vCPUs (AMD EPYC), summing to 16 min."]}}